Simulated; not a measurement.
{"formula": "KInPu2Cl8", "space_group": "P2/m", "property": "a calculation that gave no result", "of": {"calculation": "an absorption spectrum", "settings": {"gap": "HSE06", "wavelength": 589, "thickness": 500}}, "method": {"name": "an absorption spectrum, for the crystal as relaxed in r²SCAN+rVV10", "program": "dft"}, "notes": ["The remaining notes are on the crystal's structure and ground state.", "A partly filled 5f shell has several states in r²SCAN, and a calculation can end in one that is up to 0.1 eV per atom above the lowest, with another gap and another ranking of the magnetic orders.", "With moments on an open 5f shell, the gap in r²SCAN+rVV10 was typically one to two thirds of HSE06's in our tests, both without spin–orbit coupling, which may narrow them.", "r²SCAN+rVV10 can choose the wrong magnetic order, or give one to a crystal that really has none."], "caution": "The crystal's structure or ground state is in some doubt; see the notes after the results.", "structure": {"cell": {"a": 4.742, "b": 9.535, "c": 7.364, "beta": 91.02}, "sites": [["K", "1a", 0, 0, 0], ["In", "1b", 0, 0.5, 0], ["Pu", "2l", 0.5, 0.2494, 0.5], ["Cl", "2m", 0.4928, 0, 0.72], ["Cl", "2n", 0.4924, 0.5, 0.7169], ["Cl", "4o", 0.0021, 0.2488, 0.2803]], "relaxed_in": "r²SCAN+rVV10", "starting_structure": "a calculated one from the Alexandria database"}, "ground_state": {"method": "r²SCAN+rVV10", "program": "dft", "energy_above_hull_meV_per_atom": 49, "magnetic_order": "ferromagnetic", "kind_of_order_is_decided_in_this_method": false}, "notes_on_the_results": {"notes": ["The electrons settled in another state when the spectrum was calculated.", "The remaining notes are on the crystal's structure and ground state.", "The crystal's relaxation moved far from the starting structure.", "The ground state's moments on plutonium are the spins alone, without the orbital moments that spin–orbit coupling brings. The real moments on plutonium, and their order, may be quite different, or they may vanish.", "The magnetic order is undecided, since the states that were compared may fill their orbitals differently."]}, "run_times": {"this_calculation": ["r²SCAN+rVV10 single point with independent-particle optics (12 atoms, 120 k-points, 84 empty bands, k·p interpolation between the k-points, spin-polarised): 23 min on 16 vCPUs (Intel Xeon)."]}}